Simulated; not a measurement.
{"fragment": "CHCO", "formula": "C2HO", "face": "Ru(10-15)", "about": "Part of a network of reactions for the thermal atomic layer deposition of Ru on itself. The slab was cut from the crystal at rev-vdW-DF2's lattice (a = 2.711, c = 4.276 Å), and is 7.2 Å thick, with its lowest 50% of atoms held. It has narrow (0001) terraces, between steps of both close-packed sorts. In rev-vdW-DF2's tests of this slab with Cl, CO and an adatom, a finer k-mesh than the energies' moved an energy of adsorption by up to 0.01 eV (0.6%), a wider cell (where the site was the same) by 0.01 eV (0.6%), and more held layers by 0.13 eV (7.0%), where the percentages are of those energies' mean size.", "method": "Plane-wave PAW DFT. rev-vdW-DF2 made the structures and vibrations, from starts that learned potentials proposed, and r²SCAN+rVV10, optB88-vdW and RPBE are single points on those structures. optB88-vdW is close kin to rev-vdW-DF2, so their agreement shows little, and RPBE has no dispersion, so it binds large fragments too weakly. A star marks what is adsorbed. Each fragment is alone in its cell on a clean face, where a film that grows is crowded and rough. Energies are electronic, with no zero-point energy unless they say so. The slab is Ru80, with its lowest 40 atoms held, in a cell of 1.35 nm² by 22.5 Å, with a dipole correction. Its k-mesh is 2×2 shifted for structures and 3×3 for energies, which are extrapolated from a Gaussian smearing of 0.2 eV. Each energy had a search for lower electronic states. rev-vdW-DF2's also tested for a magnet, and the other methods have spin only where it found one. Free molecules and solids were relaxed in rev-vdW-DF2 too, in cells and meshes of their own, and each method has one cutoff for them and the slab. Atoms count as bonded within 1.22 times the sum of their covalent radii plus 0.1 Å, and hollows of different stacking aren't told apart. Wavenumbers are with the slab held still, so by the reduced mass the stretch of a bond to one of its atoms is too low, by up to about half where that atom is much the lighter.", "search": "The learned potential PET-MAD relaxed 112 starts, which were made by docking it at random sites. It then tried 64 changes to the lowest. Another learned potential relaxed 144 more starts. DFT relaxed 5 of the proposed structures.", "known_errors": ["Against 9 binding energies of H, O and small molecules on Ru, Rh and Ir, derived from measurements, the mean absolute error was 0.33 eV (29% of the mean size) in rev-vdW-DF2, 0.49 (43%) in r²SCAN+rVV10, 0.33 (29%) in optB88-vdW and 0.29 (25%) in RPBE. In rev-vdW-DF2, all of them were too strong. RPBE's error is mostly that of NH₃ and two alkanes, which it binds too weakly or not at all. In rev-vdW-DF2, 7 differences between them of over 0.2 eV (0.61 on average) were 25% off, and 100% had the right sign. So rev-vdW-DF2 missed our pass mark (0.2 eV and 25%, with differences under 50% off and 85% right in sign). Trends between faces are barely tested. No measured case had a halogen, a precursor or a large ligand, or was on Mo or a compound.", "A random 75 early fragments were searched again, about three times as hard and from another seed. In rev-vdW-DF2 that found a state over 0.1 eV lower (3% of a mean formation energy) in 6 of them, by at most 0.8 eV. The larger ones among them had had about 50 to 65 starts on PET-MAD, where later ones have 112."], "first_starts_that_became_something_else_on_PET-MAD": {"CCHO*": 1}, "formation_energy_eV": {"reaction": "2 CH4(g) + H2O(g) → CHCO* + 4.5 H2(g)", "rev-vdW-DF2": 1.77, "r²SCAN+rVV10": 1.94, "optB88-vdW": 1.81, "RPBE": 2.85, "range": "1.08 eV, 52% of their mean size (0.17 eV without RPBE)", "signs": "agree"}, "in_rev-vdW-DF2": {"bonded": "C to 2 Ru; C to 3 Ru; O to 1 Ru", "bonds_to_the_slab_Å": {"C1–Ru(s)": [2.07, 2.1], "C3–Ru(s)": [2.12, 2.48, 2.51], "O4–Ru(s)": [2.08]}, "own_bonds_Å": {"C1–H2": 1.1, "C1–C3": 1.43, "C3–O4": 1.3}, "bader_charge_e": -0.87, "bader_charges_e": {"C1": -0.36, "H2": 0.06, "C3": 0.46, "O4": -1.04}, "work_function_eV": {"clean": 4.87, "with_it": 4.88}, "d_band_centre_of_the_bonded_atoms_when_clean_eV": -1.45, "largest_move_of_a_slab_atom_Å": 0.09, "wavenumbers_cm-1": "115 221 272 341 366 439 634 706 1007 1038 1280 2949", "poses_and_their_eV_above_it_on_the_structures_mesh": [["C to 2 Ru; C to 3 Ru; O to 1 Ru", 0.0], ["C to 2 Ru (×2); O to 2 Ru", 0.02], ["C to 2 Ru; C to 1 Ru; O to 1 Ru", 0.05], ["C to 2 Ru (×2); O to 1 Ru", 0.28]], "structure_Å": "C1 0.00 0.00 1.01; H2 0.02 -0.11 2.11; C3 -1.29 0.15 0.41; O4 -2.41 -0.05 1.04; Ru(s) 1.02 1.47 -0.10; Ru(s) 1.29 -1.17 -0.11; Ru(s) -1.31 1.23 -1.41; Ru(s) -1.00 -1.46 -1.49; Ru(s) -3.43 -0.34 -0.75"}, "run_times": ["a search for a fragment's poses with the learned potential PET-MAD (84 atoms): 749 s on 16 vCPUs (Intel Xeon).", "relaxations with a learned potential, and not DFT (84 atoms): 21 s on one shared H100.", "rev-vdW-DF2 relaxation of a slab, 6 runs (80 to 84 atoms): 45 to 240 s each on 16 vCPUs (AMD EPYC, Intel Xeon).", "rev-vdW-DF2 single point on a slab, with a search for lower electronic states, 4 runs (80 to 84 atoms): 29 to 1,285 s each on 16 vCPUs (AMD EPYC).", "r²SCAN+rVV10 single point on a slab, with a search for lower electronic states, 2 runs (80 to 84 atoms): 156 to 493 s each on 16 vCPUs (AMD EPYC, Intel Xeon).", "optB88-vdW single point on a slab, with a search for lower electronic states, 2 runs (80 to 84 atoms): 54 to 141 s each on 16 vCPUs (AMD EPYC, Intel Xeon).", "RPBE single point on a slab, with a search for lower electronic states, 2 runs (80 to 84 atoms): 37 to 76 s each on 16 vCPUs (AMD EPYC, Intel Xeon).", "rev-vdW-DF2 force constants of an adsorbate by finite differences in the DFT code (84 atoms): 550 s on 16 vCPUs (AMD EPYC)."]}